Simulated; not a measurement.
{"formula": "FeNi3Pd6", "space_group": "P2_1/m", "property": "plasma frequency and Fermi velocity", "method": {"name": "r²SCAN", "program": "The DFT code and BoltzTraP2 26.3.1", "known_error": "In our tests on 28 metals, its plasma frequencies missed the measured ones by 13% in the median and were mostly too high, most of all in the magnets Fe and FeSn, at 1.7 and 2.6 times the measured."}, "notes": ["BoltzTraP2 interpolated the bands from 11680 irreducible k-points. The sums over the Fermi surface are at 300 K, without spin–orbit coupling. The plasma frequency is Drude's, unscreened. All electrons are taken to have one mean free path λ, which isn't calculated. Correlations that make electrons heavier are left out.", "These are the figures of the magnetic order that is given, and can change much with that order.", "The remaining notes are on the crystal's structure and ground state.", "r²SCAN puts the magnetic metals Cr, Fe and Co too low in energy beside many of their compounds, so one that has been made can seem unstable, most of all where that element is among its competing phases.", "r²SCAN can give a metal moments that are too large, or that the real one lacks, and can choose the wrong order."], "values": {"plasma_frequency_eV": 4.6, "rms_fermi_velocity_1e5_m_per_s": 3.92, "resistivity_times_mean_free_path_1e-16_ohm_m2": 14.5, "lowest_plasma_frequency_eV": 4.46, "highest_plasma_frequency_eV": 4.71, "resistivity_times_mean_free_path_along_best_axis_1e-16_ohm_m2": 14.0, "resistivity_times_mean_free_path_along_worst_axis_1e-16_ohm_m2": 15.3, "spin_polarisation_of_current_percent": 80}, "structure": {"cell": {"a": 8.272, "b": 3.853, "c": 8.527, "beta": 92.26}, "sites": [["Fe", "2e", 0.0569, 0.25, 0.3923], ["Ni", "2e", 0.2535, 0.25, 0.9992], ["Ni", "2e", 0.4484, 0.25, 0.6027], ["Ni", "2e", 0.652, 0.25, 0.1953], ["Pd", "2e", 0.1527, 0.25, 0.6961], ["Pd", "2e", 0.3633, 0.25, 0.3065], ["Pd", "2e", 0.5425, 0.25, 0.9011], ["Pd", "2e", 0.7445, 0.25, 0.4913], ["Pd", "2e", 0.8466, 0.25, 0.7956], ["Pd", "2e", 0.9447, 0.25, 0.0999]], "relaxed_in": "r²SCAN", "starting_structure": "a calculated one from the Alexandria database"}, "ground_state": {"method": "r²SCAN", "program": "dft", "energy_above_hull_meV_per_atom": 64, "magnetic_order": "ferromagnetic"}, "notes_on_the_results": {"notes": ["The plasma frequency is 4.71 eV at 12° from the normal to the bc plane, 4.63 at 12° from c and 4.46 along b, with a root mean square of 4.60.", "The resistivity times λ is 14.0 × 10⁻¹⁶ Ω m² along b, 14.3 at 11° from [10−1] and 15.3 at 13° from [101], with a harmonic mean of 14.5.", "The mean plasma frequency is 4.37 eV for the majority spin and 1.46 eV for the minority spin, which add in squares. In these sums the two spins have 0.13 and 0.59 states per eV and atom, with root-mean-square velocities of 8.81 and 1.37 × 10⁵ m/s. With one relaxation time, the current's spin polarisation is 80%, in favour of the majority spin."]}, "run_times": {"this_property": ["r²SCAN single point with band energies, 103 runs (20 atoms, 330 k-points, spin-polarised): from 57 s (bands at 202 k-points) to 7.3 min (bands at 201 k-points) on 16 vCPUs, summing to 4.6 h.", "BoltzTraP2, band interpolation and Boltzmann transport, 4 runs (20 atoms): from 29 s (30 bands, 82 irreducible k-points) to 42 s (28 bands, 217 irreducible k-points) on 4 vCPUs (AMD EPYC), summing to 2.5 min.", "BoltzTraP2, band interpolation and Boltzmann transport, 2 runs (20 atoms): 81 s (30 bands, 4,191 irreducible k-points) and 6.8 min (29 bands, 11,680 irreducible k-points) on 32 vCPUs (AMD EPYC).", "Together these used 77 vCPU-hours."]}}